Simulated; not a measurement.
{"formula": "AgP2O6", "space_group": "Cmcm", "property": "phonon spectrum", "method": {"name": "harmonic phonons by finite displacements in r²SCAN", "program": "The DFT code for the forces and phonopy 4.13 for the interpolation, with our own scripts for the force constants and sums", "known_error": "In our tests of r²SCAN on magnetic insulators, mostly with a U, the highest optical frequency at Γ, without any longitudinal shift, was typically 1% from the measured one and at worst 35% (17 crystals), and the entropy, which lacks the spins' part, up to 22% too low (4)."}, "notes": ["The force constants are from frozen waves at 6 distinct wavevectors, on a superlattice that is at least 9 Å across.", "Its magnetic state has less symmetry than its space group, as has any distortion that comes with it, which can split modes, and where it makes two kinds of one named point, the softer is listed.", "The LO–TO splitting is from Born charges and ε∞ found by perturbation theory with PBEsol+U, on the crystal as relaxed in PBEsol+U, with a U of 5 eV on Ag, so the longitudinal modes and the highest frequency are less sure than the rest.", "The optical frequencies at Γ are without the shift of the longitudinal modes.", "The sums over the modes are given whether or not the crystal survives to each temperature, and leave out anharmonicity, thermal expansion and the spins' part.", "An instability between the calculated wavevectors could be missed, as could a weak one to a uniform strain.", "The Debye temperature is that of a Debye spectrum with the same mean frequency, and can lie far from the usual one, which rests on the sound waves.", "Wavevectors q are in the reciprocal axes of the conventional cell.", "The remaining notes are on the crystal's structure and ground state.", "r²SCAN can choose the wrong magnetic order, or give one to a crystal that really has none."], "caution": "Some of these results are doubtful; see the notes after them.", "values": {"has_imaginary_modes": null, "highest_frequency_cm-1": 1253, "optical_frequencies_at_gamma_cm-1": [66, 80, 85, 93, 98, 110, 112, 115, 149, 157, 158, 245, 262, 284, 288, 306, 312, 313, 320, 325, 325, 335, 353, 381, 389, 414, 439, 439, 467, 509, 519, 526, 537, 539, 547, 693, 719, 757, 777, 862, 862, 1030, 1038, 1049, 1078, 1129, 1173, 1181, 1183, 1185, 1206], "highest_longitudinal_frequency_at_gamma_cm-1": 1253, "frequencies_at_zone_boundary_cm-1": {"q = (1, 0, 0)": [9, 33, 57, 78, 89, 93, 104, 107, 146, 149, 152, 156, 182, 185, 238, 246, 253, 264, 265, 275, 294, 296, 310, 318, 342, 352, 375, 390, 413, 440, 453, 458, 512, 522, 524, 551, 552, 555, 695, 730, 762, 772, 861, 862, 1017, 1034, 1051, 1058, 1134, 1169, 1174, 1181, 1193, 1235], "q = (1/2, 1/2, 0)": [47, 57, 66, 75, 76, 79, 92, 115, 117, 117, 135, 142, 175, 178, 250, 258, 258, 270, 292, 297, 304, 308, 317, 321, 342, 349, 382, 385, 427, 428, 452, 457, 521, 525, 529, 536, 547, 552, 700, 720, 759, 775, 861, 862, 1030, 1031, 1052, 1058, 1143, 1163, 1181, 1187, 1201, 1234], "q = (0, 0, 1/2)": [57, 57, 82, 82, 87, 87, 108, 108, 134, 134, 192, 192, 208, 208, 272, 272, 275, 275, 312, 312, 314, 314, 338, 338, 341, 341, 396, 396, 406, 406, 452, 452, 500, 500, 559, 559, 573, 573, 710, 710, 723, 723, 964, 964, 1040, 1040, 1093, 1093, 1124, 1124, 1181, 1181, 1192, 1192], "q = (1/2, 1/2, 1/2)": [71, 71, 84, 85, 104, 104, 112, 112, 163, 163, 186, 186, 199, 200, 262, 262, 276, 276, 280, 280, 312, 313, 334, 335, 341, 341, 397, 397, 401, 401, 471, 471, 481, 481, 563, 563, 565, 565, 708, 708, 727, 727, 971, 971, 979, 979, 1104, 1105, 1109, 1109, 1186, 1186, 1206, 1206], "q = (1, 0, 1/2)": [78, 78, 107, 107, 109, 109, 155, 155, 156, 156, 174, 174, 192, 192, 252, 252, 272, 272, 273, 273, 289, 289, 324, 324, 341, 341, 392, 392, 404, 404, 469, 469, 494, 494, 559, 559, 567, 567, 702, 702, 736, 736, 968, 968, 973, 973, 1098, 1098, 1113, 1113, 1177, 1177, 1209, 1209]}, "dispersion_cm-1": {"(ζ, 0, 0)": {"ζ = 0": [0, 0, 0, 66, 80, 85, 93, 98, 110, 112, 115, 152, 157, 158, 245, 262, 284, 288, 306, 313, 320, 321, 325, 325, 335, 353, 383, 389, 414, 439, 439, 467, 509, 519, 526, 537, 539, 547, 698, 719, 757, 777, 862, 862, 1030, 1038, 1049, 1078, 1143, 1173, 1181, 1183, 1185, 1253], "ζ = 1/2": [5, 45, 65, 76, 86, 93, 94, 97, 122, 133, 138, 145, 157, 172, 245, 258, 270, 290, 291, 291, 306, 308, 311, 319, 342, 349, 379, 389, 414, 439, 448, 461, 510, 521, 525, 544, 548, 550, 700, 721, 759, 775, 861, 862, 1024, 1032, 1052, 1059, 1143, 1166, 1177, 1183, 1196, 1242], "ζ = 1": [9, 33, 57, 78, 89, 93, 104, 107, 146, 149, 152, 156, 182, 185, 238, 246, 253, 264, 265, 275, 294, 296, 310, 318, 342, 352, 375, 390, 413, 440, 453, 458, 512, 522, 524, 551, 552, 555, 695, 730, 762, 772, 861, 862, 1017, 1034, 1051, 1058, 1134, 1169, 1174, 1181, 1193, 1235]}, "(0, ζ, 0)": {"ζ = 0": [0, 0, 0, 66, 80, 85, 93, 98, 110, 112, 121, 149, 157, 158, 245, 262, 284, 288, 306, 313, 320, 321, 325, 325, 335, 353, 381, 389, 414, 439, 439, 468, 519, 526, 526, 537, 539, 547, 693, 719, 757, 777, 862, 862, 1030, 1047, 1049, 1080, 1129, 1173, 1181, 1185, 1206, 1250], "ζ = 1/2*": [49, 58, 62, 79, 81, 83, 92, 117, 119, 119, 136, 144, 152, 161, 253, 263, 288, 291, 292, 297, 300, 305, 306, 307, 337, 352, 375, 394, 426, 429, 446, 463, 521, 525, 530, 536, 543, 556, 694, 725, 761, 774, 861, 862, 1022, 1042, 1049, 1061, 1130, 1173, 1178, 1192, 1196, 1240], "ζ = 1": [9, 33, 57, 78, 89, 93, 104, 107, 146, 149, 152, 156, 182, 185, 238, 246, 253, 264, 265, 275, 294, 296, 310, 318, 342, 352, 375, 390, 413, 440, 453, 458, 512, 522, 524, 551, 552, 555, 695, 730, 762, 772, 861, 862, 1017, 1034, 1051, 1058, 1134, 1169, 1174, 1181, 1193, 1235]}, "(0, 0, ζ)": {"ζ = 0": [0, 0, 0, 66, 83, 85, 93, 110, 112, 115, 118, 149, 157, 158, 245, 262, 284, 288, 308, 313, 313, 320, 325, 325, 335, 353, 381, 389, 439, 439, 467, 509, 511, 519, 526, 537, 539, 547, 693, 719, 757, 777, 862, 1020, 1030, 1038, 1049, 1078, 1129, 1173, 1181, 1183, 1185, 1206], "ζ = 1/4*": [19, 48, 65, 75, 92, 100, 101, 121, 131, 140, 160, 168, 182, 187, 230, 249, 295, 298, 308, 314, 315, 315, 318, 324, 336, 351, 385, 387, 425, 440, 446, 501, 503, 506, 539, 549, 549, 562, 692, 715, 745, 757, 897, 1012, 1028, 1043, 1067, 1090, 1117, 1160, 1182, 1182, 1184, 1201], "ζ = 1/2": [57, 57, 82, 82, 87, 87, 108, 108, 134, 134, 192, 192, 208, 208, 272, 272, 275, 275, 312, 312, 314, 314, 338, 338, 341, 341, 396, 396, 406, 406, 452, 452, 500, 500, 559, 559, 573, 573, 710, 710, 723, 723, 964, 964, 1040, 1040, 1093, 1093, 1124, 1124, 1181, 1181, 1192, 1192]}}, "density_of_states": {"bin_width_cm-1": 100, "percent_of_modes": [10, 15, 12, 15, 9, 10, 2, 6, 2, 3, 6, 9, 2]}, "mean_frequency_cm-1": 500, "mean_frequency_by_element_cm-1": {"Ag": 140, "P": 619, "O": 520}, "debye_temperature_of_the_mean_frequency_K": 959, "widest_gap_cm-1": 117, "branch_groups": [{"branches": 26, "range_cm-1": [0, 353], "kinetic_energy_percent": {"O": 65, "Ag": 22, "P": 13}}, {"branches": 12, "range_cm-1": [364, 573], "kinetic_energy_percent": {"O": 72, "P": 27}}, {"branches": 4, "range_cm-1": [690, 777], "kinetic_energy_percent": {"P": 53, "O": 47}}, {"branches": 12, "range_cm-1": [861, 1253], "kinetic_energy_percent": {"O": 72, "P": 28}}], "zero_point_energy_meV_per_atom": 92.9, "vibrational_free_energy_meV_per_atom": {"50 K": 93, "100 K": 91, "200 K": 83, "298 K": 68, "600 K": -8, "1000 K": -159}, "vibrational_entropy_J_per_K_mol_atoms": {"50 K": 1.5, "100 K": 4.8, "200 K": 11.4, "298 K": 17.1, "600 K": 30.4, "1000 K": 41.9}, "isochoric_heat_capacity_J_per_K_mol_atoms": {"50 K": 2.9, "100 K": 6.8, "200 K": 12.6, "298 K": 16.1, "600 K": 21.4, "1000 K": 23.5}, "isochoric_specific_heat_at_298_K_J_per_g_K": 0.546, "mean_on_site_force_constant_N_per_m": {"Ag": 181, "P": 953, "O": 371}, "rms_displacement_along_one_axis_at_298_K_Å": null, "rms_displacement_along_one_axis_at_0_K_Å": null, "rms_displacement_by_axis_at_298_K_Å": null}, "structure": {"cell": {"a": 10.102, "b": 9.009, "c": 4.985}, "sites": [["Ag", "4c", 0, 0.115, 0.25], ["P", "8g", 0.2176, 0.4134, 0.25], ["O", "8e", 0.3452, 0, 0], ["O", "8g", 0.1346, 0.9259, 0.25], ["O", "8g", 0.1655, 0.2589, 0.25]], "relaxed_in": "r²SCAN", "starting_structure": "a calculated one from the Open Quantum Materials Database"}, "ground_state": {"method": "r²SCAN", "program": "dft", "energy_above_hull_meV_per_atom": 0, "magnetic_order": "antiferromagnetic"}, "notes_on_the_results": {"notes": ["No mode is imaginary at the wavevectors that were calculated. Between them the interpolation dips to 20i cm⁻¹ in a few modes, which is probably its own error. Calculated directly at q = (1/2, 0, 0), where it gave 14i, the lowest mode is 5 cm⁻¹.", "The mode of 9 cm⁻¹ at the zone-boundary point q = (1, 0, 0) is within the calculation's noise of zero, and so might be imaginary.", "The zone's boundary is listed only where a wave doubles the cell. The softest mode there has 63% of its kinetic energy on O and 37% on P, and moves the atoms mostly along c.", "The displacements are unsettled and may be far off, and the sums at 50 to 200 K are less sure than the rest, since they rest on the longest waves, which the interpolation makes too soft.", "The forces are those of its calculated antiferromagnetic order at 0 K.", "The dispersion's lines are in the reciprocal axes of the conventional cell, and run from Γ up to the wave that doubles the primitive cell. A point with * is interpolated, which is least sure for the lowest branches, and can make a real mode imaginary. At ζ = 0 the longitudinal modes have their shift for that direction. On a superlattice under 10 Å across, a low mode with * can be off by half or more, as one was in our test of HfVGe. The moments make some equivalent directions unlike. Each line is only one of those, and its indices don't say which. Here the interpolation may well make the lowest modes too soft.", "The remaining notes are on the crystal's structure and ground state.", "The crystal's relaxation began in space group C2/c with 18 atoms in the primitive cell, and ended within 0.03 Å of the higher symmetry of space group Cmcm.", "Without a U, the gap in r²SCAN of a compound with moments on an open d shell can be several times too narrow."]}, "run_times": {"this_property": ["r²SCAN single point, 140 runs (spin-polarised): from 27 s (36 atoms, 112 k-points) to 2.8 min (72 atoms, 56 k-points) on 16 vCPUs (AMD EPYC), summing to 3.4 h.", "PBEsol+U single point, 2 runs (36 atoms, 24 k-points, spin-polarised): 23 to 28 s each on 4 vCPUs (AMD EPYC).", "PBEsol+U single point (36 atoms, 90 k-points, spin-polarised): 25 s on 16 vCPUs (AMD EPYC).", "PBEsol+U search for the lowest filling of the orbitals (36 atoms, 6 k-points, spin-polarised, light settings): 18 s on 4 vCPUs (AMD EPYC).", "PBEsol+U relaxation (36 atoms, 24 k-points, spin-polarised, 12 steps): 32 s on 16 vCPUs (AMD EPYC).", "PBEsol+U single point with band energies, 2 runs (36 atoms, 90 k-points, spin-polarised): 31 s (bands at 41 k-points) and 52 s (bands at 75 k-points) on 16 vCPUs (AMD EPYC).", "PBEsol+U DFPT permittivity and Born charges with their ground state (36 atoms, 54 k-points, 128-point k-mesh for the density and further k-points of its own for the field's response, spin-polarised): 4.5 min on 32 vCPUs (AMD EPYC).", "phonopy, phonon spectrum and thermal properties from given force constants (18 atoms): 6 s on 4 vCPUs (AMD EPYC).", "phonopy, phonon density of states from given force constants (18 atoms): 3 s on 4 vCPUs (AMD EPYC).", "phonopy, phonon dispersion from given force constants (18 atoms): 2 s on 4 vCPUs (AMD EPYC).", "Together these used 58 vCPU-hours."]}}